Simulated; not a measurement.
{"formula": "Ca4GeS5", "space_group": "I4", "property": "spin–orbit splittings at the band edges", "method": {"name": "r²SCAN with spin–orbit coupling", "program": "dft", "known_error": "In our tests on 11 semiconductors with no atom heavier than tellurium, r²SCAN's split-off energies were typically 5% under the measured ones (in Carrier and Wei, arXiv:cond-mat/0403409), while its gaps are usually too narrow, and its spin splittings have had only one test against measurement (Sakano et al., arXiv:1205.3005)."}, "notes": ["The bands, and so the gap, were made self-consistent with spin–orbit coupling, with no atom moved.", "Coordinates of k are in the reciprocal axes of the conventional cell.", "The remaining notes are on the crystal's structure and ground state.", "The gap in r²SCAN is typically 20 to 30% too narrow, by our tests."], "values": {"r²SCAN_gap_without_the_coupling_eV": 2.46, "r²SCAN_gap_with_the_coupling_eV": 2.46, "valence_top_at": "zone-boundary point k = (0.5, 0.5, 0.5)", "conduction_bottom_at": "zone-boundary point k = (1, 0, 0)", "valence_spin_splitting_meV": 0, "conduction_spin_splitting_meV": 0, "conduction_spin_splitting_coefficient_α_eV_Å": "under 0.05"}, "structure": {"cell": {"a": 8.962, "c": 5.683}, "sites": [["Ca", "8c", 0.1016, 0.3004, 0], ["Ge", "2a", 0, 0, 0.4717], ["S", "2a", 0, 0, 0.0505], ["S", "8c", 0.0996, 0.2984, 0.4984]], "relaxed_in": "r²SCAN", "starting_structure": "a calculated one from the Alexandria database"}, "ground_state": {"method": "r²SCAN", "program": "dft", "energy_above_hull_meV_per_atom": 54, "magnetic_order": "none"}, "notes_on_the_results": {"notes": ["Without the coupling, neither edge is a threefold level that lies clear of the other bands, so no split-off energy is given.", "Spins at the valence edge: the band's two branches lie within 1 meV of each other. The edge is a valley away from the k-points at which time reversal makes them meet, so it has no linear coefficient.", "Spins at the conduction edge: the band's two branches lie within 1 meV of each other. Near the zone-boundary point k = (1, 0, 0) they have no splitting that is linear in k, or one with a coefficient under 0.05 eV Å."]}, "run_times": {"this_property": ["r²SCAN+SOC single point with band energies (10 atoms, 45 k-points, with a search for the band edges over many further k-points): 20 s on 16 vCPUs (AMD EPYC)."]}}